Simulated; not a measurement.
{"formula": "NbB", "space_group": "Cmcm", "property": "relaxed structure and ground state", "method": {"name": "r²SCAN", "program": "dft", "in_general": "The crystal is relaxed with density functional theory in a plane-wave PAW code, using r²SCAN, a meta-GGA functional, with spin. DFT starts from a learned potential's guess (PET-MAD or PET-OMat) where that lies near the starting structure, and from the starting structure too where the guess goes far. A few collinear magnetic orders are tried wherever a moment survives, and the relaxation keeps the starting symmetry unless such an order lowers it. All this is at 0 K, for perfectly ordered crystals, without zero-point energy, spin–orbit coupling, a Hubbard U or long-range dispersion forces."}, "structure": {"cell": {"a": 3.299, "b": 8.744, "c": 3.166}, "sites": [["Nb", "4c", 0, 0.1453, 0.25], ["B", "4c", 0, 0.4417, 0.25]], "relaxed_in": "r²SCAN", "starting_structure": "a measured one from the Crystallography Open Database", "before_relaxation": {"space_group": "Cmcm", "cell": {"a": 3.298, "b": 8.724, "c": 3.166}, "sites": [["Nb", "4c", 0, 0.146, 0.25], ["B", "4c", 0, 0.444, 0.25]]}}, "values": {"volume_Å3_per_atom": 11.42, "density_g_per_cm3": 7.54, "formation_energy_eV_per_atom": -0.851, "cohesive_energy_eV_per_atom": 7.16, "band_gap_eV": 0.0, "magnetic_order": "none"}, "measured": ["Measured at an unlisted temperature: a = 3.298 Å, b = 8.724 Å and c = 3.166 Å (Acta Chemica Scandinavica, 1950; COD 1511254). The relaxed volume is 0.3% larger. In the measured cell, the relaxed fractional coordinates put every atom within 0.02 Å of its measured place."], "notes_on_the_results": {"notes": ["Relaxed NbB: space group Cmcm, 4 atoms in the primitive cell, 11.42 Å³ per atom, 7.54 g/cm³", "Neighbours: Nb has 7 B (4 at 2.41, 2 at 2.43 and 1 at 2.59 Å) and 10 Nb at 2.93 to 3.30 Å. B has 2 B at 1.88 Å (114° apart) and 7 Nb (4 at 2.41, 2 at 2.43 and 1 at 2.59 Å).", "Formation energy: −0.851 eV per atom, from bcc Nb (space group Im-3m) and α-rhombohedral B (space group R-3m).", "Magnetism: no moments. No lower state came from starting with parallel spins.", "Band gap (r²SCAN): none, so it is a metal. Its electrons could fill whole bands, but these overlap the next by at least 1.89 eV. The density of states at the Fermi level, averaged over about 0.1 eV, is 0.23 per eV per atom."]}, "run_times": {"this_calculation": ["r²SCAN single point, 4 runs (4 atoms): from 3 s (672 k-points, light settings) to 12 s (672 k-points, spin-polarised, light settings) on 4 vCPUs (Intel Xeon), summing to 29 s.", "r²SCAN relaxation (4 atoms, 864 k-points, 6 steps): 23 s on 4 vCPUs (Intel Xeon).", "r²SCAN relaxation (4 atoms, 4,400 k-points, 7 steps): 23 s on 16 vCPUs (Intel Xeon).", "r²SCAN single point with band energies (4 atoms, 972 k-points, bands at 704 k-points): 10 s on 4 vCPUs (Intel Xeon).", "Together these used 10 vCPU-minutes."]}}